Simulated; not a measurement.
{"series": "A molecule breaks one of a surface atom's bonds (the etchant: HF; the surface: Si₀.₅Ge₀.₅(100)-(2×1), with one H on each dimer atom; the site: 6; the bond: to *Si (a back bond); the atom's end groups: F₃; the atom's bonds to the solid: 1; the earlier steps: 2 × HF)", "what_changes": "the proton's relay", "about": "These values are gathered from the members' own records, and the series may have further members that aren't given here. A pair of members is compared in the methods that have both. The methods disagree on it if two put it in opposite orders, each by more than any stated margin, and it's otherwise too close to tell if one is within that margin. Signs are counted likewise. A percentage is null where the mean size is within the margin. Agreement between methods doesn't show that they're right.", "quantities": [{"quantity": "the adsorption energy, in eV", "methods_and_checks": ["Plane-wave PAW DFT on slabs in VASP 6.6.1, with no zero-point terms. A learned potential proposed the structures, r²SCAN+rVV10 converged them, and any other method is a single point on those. Where 17 saddles from the same search were set against experiments, mostly for small molecules on silicon and metals, r²SCAN+rVV10's energy from the gas was off by 0.38 eV on average (70% of their mean size), and too low in 16. Against seven measured activation energies of eliminations from silanes, halodisilanes and germanes in the gas, r²SCAN+rVV10 with zero-point terms was off by 0.18 eV on average (8%), and missed our mark on the changes between like reactions (0.28 eV off, or about 100% of their mean size). On those molecules ωB97M-V (7%) and CCSD(T) (5%) met our marks. The highest step of one atom's removal didn't predict the measured activation energies of eight whole etches of Si and SiO₂, and missed our mark. Three of those, all by halogens or their atoms, had a stage for which no path to a stable product was found, and the other five were off by 0.8 eV on average (about 80%). These checks, and any counts of repeated searches, are from calculations in our DFT code, another code. The quickest 26 of 28 steps that were searched afresh in both codes had the same sort of outcome, though in one a search found only a part of the path. Their r²SCAN+rVV10 barriers and other energies differed by a mean 0.018 eV (under 2%), and by at most 0.05 eV but for two reaction energies (0.13 and 0.28 eV), whose searches probably found different products. The other 2 weren't compared. RPBE has no dispersion term, so can put a state that dispersion binds, as it does a large adsorbed molecule, far too high. The methods' agreement is therefore also counted without it. A value “on a cluster” is a hybrid's on the slab, corrected to the named method on a cluster that is cut from it, and so isn't independent of that hybrid's."], "members": [{"member": "H₂O", "note": "Its own record lists a doubt. Its path starts with one bond already parted, for which no saddle was located. Earlier steps left its group in a pit, and the value includes the relief of any strain there.", "r²SCAN+rVV10": -0.79, "HSE06-D3(BJ)": -0.7, "rev-vdW-DF2": -0.72, "RPBE": -0.34, "ωB97M-V on a cluster": -0.69}, {"member": "none", "note": "Its own record lists a doubt. Earlier steps left its group in a pit, and the value includes the relief of any strain there.", "r²SCAN+rVV10": -0.28, "CCSD(T) on a cluster": -0.21, "HSE06-D3(BJ)": -0.23, "rev-vdW-DF2": -0.23, "RPBE": -0.01, "ωB97M-V on a cluster": -0.22}], "agreement": {"margin": 0.03, "all methods but RPBE and ωB97M-V on a cluster and CCSD(T) on a cluster": {"on_each_member's_sign": {"agree": 2, "disagree": 0}, "on_each_pair's_order": {"agree": 1, "disagree": 0}}, "all methods": {"on_each_member's_sign": {"agree": 1, "disagree": 0, "too_close_to_tell": 1}, "on_each_pair's_order": {"agree": 1, "disagree": 0}}, "HSE06-D3(BJ) against r²SCAN+rVV10": {"on_each_member's_sign": {"agree": 2, "disagree": 0}, "on_each_pair's_order": {"agree": 1, "disagree": 0}, "mean_difference": 0.07, "mean_absolute_difference_as_percent_of_the_mean_size": 13.1, "mean_absolute_difference_in_changes_between_members_as_percent_of_their_mean_size": 7.8}, "rev-vdW-DF2 against r²SCAN+rVV10": {"on_each_member's_sign": {"agree": 2, "disagree": 0}, "on_each_pair's_order": {"agree": 1, "disagree": 0}, "mean_difference": 0.06, "mean_absolute_difference_as_percent_of_the_mean_size": 11.2, "mean_absolute_difference_in_changes_between_members_as_percent_of_their_mean_size": 3.9}, "RPBE against r²SCAN+rVV10": {"on_each_member's_sign": {"agree": 1, "disagree": 0, "too_close_to_tell": 1}, "on_each_pair's_order": {"agree": 1, "disagree": 0}, "mean_difference": 0.36, "mean_absolute_difference_as_percent_of_the_mean_size": 67.3, "mean_absolute_difference_in_changes_between_members_as_percent_of_their_mean_size": 35.3}, "ωB97M-V on a cluster against r²SCAN+rVV10": {"on_each_member's_sign": {"agree": 2, "disagree": 0}, "on_each_pair's_order": {"agree": 1, "disagree": 0}, "mean_difference": 0.08, "mean_absolute_difference_as_percent_of_the_mean_size": 15.0, "mean_absolute_difference_in_changes_between_members_as_percent_of_their_mean_size": 7.8}}}, {"quantity": "the reaction energy, in eV", "methods_and_checks": ["Plane-wave PAW DFT on slabs in VASP 6.6.1, with no zero-point terms. A learned potential proposed the structures, r²SCAN+rVV10 converged them, and any other method is a single point on those. Where 17 saddles from the same search were set against experiments, mostly for small molecules on silicon and metals, r²SCAN+rVV10's energy from the gas was off by 0.38 eV on average (70% of their mean size), and too low in 16. Against seven measured activation energies of eliminations from silanes, halodisilanes and germanes in the gas, r²SCAN+rVV10 with zero-point terms was off by 0.18 eV on average (8%), and missed our mark on the changes between like reactions (0.28 eV off, or about 100% of their mean size). On those molecules ωB97M-V (7%) and CCSD(T) (5%) met our marks. The highest step of one atom's removal didn't predict the measured activation energies of eight whole etches of Si and SiO₂, and missed our mark. Three of those, all by halogens or their atoms, had a stage for which no path to a stable product was found, and the other five were off by 0.8 eV on average (about 80%). These checks, and any counts of repeated searches, are from calculations in our DFT code, another code. The quickest 26 of 28 steps that were searched afresh in both codes had the same sort of outcome, though in one a search found only a part of the path. Their r²SCAN+rVV10 barriers and other energies differed by a mean 0.018 eV (under 2%), and by at most 0.05 eV but for two reaction energies (0.13 and 0.28 eV), whose searches probably found different products. The other 2 weren't compared. RPBE has no dispersion term, so can put a state that dispersion binds, as it does a large adsorbed molecule, far too high. The methods' agreement is therefore also counted without it. A value “on a cluster” is a hybrid's on the slab, corrected to the named method on a cluster that is cut from it, and so isn't independent of that hybrid's. A relay comes back unchanged, so it can't change this energy. Any differences here only show which forms of the surface and the product each case's search found."], "members": [{"member": "H₂O", "note": "Its own record lists a doubt. Earlier steps left its group in a pit, and the value includes the relief of any strain there.", "r²SCAN+rVV10": -1.43, "HSE06-D3(BJ)": -1.21, "rev-vdW-DF2": -1.23, "RPBE": -1.72, "ωB97M-V on a cluster": -1.42}, {"member": "none", "note": "Its own record lists a doubt. Earlier steps left its group in a pit, and the value includes the relief of any strain there.", "r²SCAN+rVV10": -1.43, "CCSD(T) on a cluster": -1.5, "HSE06-D3(BJ)": -1.21, "rev-vdW-DF2": -1.23, "RPBE": -1.73, "ωB97M-V on a cluster": -1.42}], "agreement": {"margin": 0.03, "all methods but RPBE and ωB97M-V on a cluster and CCSD(T) on a cluster": {"on_each_member's_sign": {"agree": 2, "disagree": 0}, "on_each_pair's_order": {"agree": 0, "disagree": 0, "too_close_to_tell": 1}}, "all methods": {"on_each_member's_sign": {"agree": 2, "disagree": 0}, "on_each_pair's_order": {"agree": 0, "disagree": 0, "too_close_to_tell": 1}}, "HSE06-D3(BJ) against r²SCAN+rVV10": {"on_each_member's_sign": {"agree": 2, "disagree": 0}, "on_each_pair's_order": {"agree": 0, "disagree": 0, "too_close_to_tell": 1}, "mean_difference": 0.22, "mean_absolute_difference_as_percent_of_the_mean_size": 15.4, "mean_absolute_difference_in_changes_between_members_as_percent_of_their_mean_size": null}, "rev-vdW-DF2 against r²SCAN+rVV10": {"on_each_member's_sign": {"agree": 2, "disagree": 0}, "on_each_pair's_order": {"agree": 0, "disagree": 0, "too_close_to_tell": 1}, "mean_difference": 0.2, "mean_absolute_difference_as_percent_of_the_mean_size": 14.0, "mean_absolute_difference_in_changes_between_members_as_percent_of_their_mean_size": null}, "RPBE against r²SCAN+rVV10": {"on_each_member's_sign": {"agree": 2, "disagree": 0}, "on_each_pair's_order": {"agree": 0, "disagree": 0, "too_close_to_tell": 1}, "mean_difference": -0.295, "mean_absolute_difference_as_percent_of_the_mean_size": 20.6, "mean_absolute_difference_in_changes_between_members_as_percent_of_their_mean_size": null}, "ωB97M-V on a cluster against r²SCAN+rVV10": {"on_each_member's_sign": {"agree": 2, "disagree": 0}, "on_each_pair's_order": {"agree": 0, "disagree": 0, "too_close_to_tell": 1}, "mean_difference": 0.01, "mean_absolute_difference_as_percent_of_the_mean_size": 0.7, "mean_absolute_difference_in_changes_between_members_as_percent_of_their_mean_size": null}}}]}